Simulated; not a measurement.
{"formula": "Y2MgS4", "space_group": "Fd-3m", "property": "point defect", "of": {"defect": "interstitial Y"}, "method": {"name": "HSE06 supercell at one k-point, with the atoms held where r²SCAN left them after a search in PBEsol, and corrected for its size", "program": "VASP 6.6.1, with our DFT code for the band gap and the permittivities, and pydefect 0.10.1 for the correction"}, "notes": ["Charges from +3 to +1 were calculated, in a supercell of 56 atoms whose images lie 11.1 Å apart. There, at one mean-value k-point, away from Γ, VASP relaxed twelve defect structures with PBEsol, and then, with r²SCAN, the best at each charge that the defect held. A relaxation stops, often at its first step in the second functional, once it is predicted to gain under 4 meV more in the first or 8 meV in the second, and that gain is counted. One that runs out of steps may have up to 50 meV left. The size correction (after Kumagai and Oba) uses a static permittivity of 11.8.", "The remaining notes are on the crystal's structure and ground state.", "The gap in r²SCAN is typically 20 to 30% too narrow, by our tests."], "caution": "Some of these results are doubtful; see the notes after them.", "values": {"host_band_gap_eV": 2.78, "stable_charges": [3, 2, 1, 0], "further_charges_may_be_stable": true, "transition_levels": [{"charges": "+3/+2", "above_valence_band_eV": 2.17, "below_conduction_band_eV": 0.61}, {"charges": "+2/+1", "above_valence_band_eV": 2.51, "below_conduction_band_eV": 0.27}, {"charges": "+1/0", "above_valence_band_eV": null, "below_conduction_band_eV": null}]}, "structure": {"origin_choice": 2, "cell": {"a": 11.141}, "sites": [["Y", "16c", 0, 0, 0], ["Mg", "8b", 0.375, 0.375, 0.375], ["S", "32e", 0.2456, 0.2456, 0.2456]], "relaxed_in": "r²SCAN", "starting_structure": "a calculated one from the Materials Project"}, "ground_state": {"method": "r²SCAN", "program": "our DFT code", "energy_above_hull_meV_per_atom": 11, "magnetic_order": "none"}, "notes_on_the_results": {"notes": ["VASP then ran HSE06 on four of the defect's structures and on the perfect cell, with the atoms held. Those are the states that were stable in r²SCAN or might become so, and the hybrid hasn't tested any other charge. The valence-band top is the perfect cell's highest level, moved by r²SCAN's step from its k-point to the true top, and the gap of 2.8 eV is HSE06's by our DFT code.", "As the Fermi level rises through the gap, the defect's charge goes from +3 to +2, then +1, then 0. (+3/+2) lies 2.17 eV above the valence-band top and 0.61 eV below the conduction-band bottom. (+2/+1) lies 2.51 eV above the valence-band top and 0.27 eV below the conduction-band bottom. (+1/0) isn't settled: at a charge of 0, its electron might trap itself in so polar a crystal, and no distortion that would trap it was calculated. It isn't known whether the defect can turn negative.", "Counting from the valence-band top, the study from r²SCAN's energies, in the same gap, has (+3/+2) at 2.13 eV; (+2/+1) at 2.47 eV; (+1/0) not settled.", "At a charge of +3, it has 6 S at 2.63 to 2.94 Å and 1 Mg at 3.15 Å, and one Mg atom has moved 2.1 Å away from it. At a charge of +2, with one unpaired electron, it has 6 S at 2.66 to 2.92 Å and 1 Mg at 3.09 Å, and one Mg atom has moved 2.1 Å away from it. At a charge of +1, it has 6 S at 2.68 to 2.89 Å and 1 Mg at 3.06 Å, and one Mg atom has moved 2.0 Å away from it.", "Each charge's spin was chosen at a k-point that splits degenerate levels, and in PBEsol unless another came close there, so a higher one may be the true one. Only its likeliest places were calculated, so a lower one may have been missed. At a charge of +3, +2 and +1 it has pushed one Mg so far that it may have taken that atom's site, and left that atom as the interstitial. The two may then cost less apart. Only the nearest neighbours are listed, so longer bonds may be left out.", "HSE06 often makes so wide a gap too narrow, by a few tenths of an eV or, in the widest, by over 2 eV, so levels may lie further from one edge or both than is given, and one just inside the true gap may be missed."], "on_the_method": {"known_error": "This sort of defect wasn't checked systematically, but donors' levels deeper than 0.1 eV were 0.3 eV from measured ones on average, and anion vacancies' 0.5 eV."}}, "run_times": {"this_property": ["Our DFT code, r²SCAN single point (14 atoms, 3×3×3 k-mesh): 5 s on 4 vCPUs (Intel Xeon).", "Our DFT code, HSE06 single point (14 atoms, 3×3×3 k-mesh): 12 s on 16 vCPUs (AMD EPYC).", "Our DFT code, r²SCAN single point with band energies (14 atoms, 4×4×4 k-mesh, bands at 4 k-points): 7 s on 4 vCPUs (Intel Xeon).", "Our DFT code, r²SCAN DFPT Γ-point phonons, permittivity and Born charges with their ground state (14 atoms, 4×4×4 k-mesh, further k-points of its own for the field's response): 35 s on 16 vCPUs (AMD EPYC).", "pydefect, finite-size charge corrections, 23 runs: 1 to 3 s each on 4 vCPUs (AMD EPYC), summing to 51 s.", "Its runs, timed or not, include those on the perfect crystal, and the semilocal search for the defect's structures."]}}